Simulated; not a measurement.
{"material": "amorphous SiO₂/largely crystalline HfO₂ with an oxide layer of 75% Tb and 25% Ca", "family": "dipole layers between amorphous silica and largely crystalline hafnia", "design": {"dopant": "Tb", "codopant": "Ca", "share": 25}, "added_cations_1e14_per_cm2": {"Ca": 1.81, "Tb": 5.44}, "method": "Learned potentials made this structure. NEP89 quenched the two films, and PET-MAD relaxed them, and then, with every mass set to 25 u, melted the middle of the stack at 5000 K, held it at 3200 K for 4.5 ps, cooled it to 1400 K in 9 ps and then to 100 K, and relaxed it. r²SCAN in our DFT code at 500 eV (PAW, Γ point, dipole correction) then relaxed it for up to 12 steps, towards 0.12 eV/Å. Atoms tagged 0 stayed where the potentials put them, and those tagged 2 moved as one body. The undoped stacks' and crystalline oxides' values were calculated beforehand in our DFT code, with the same PAW files. A threshold shift is the vacuum step of a blank, which is the same stack with a layer of HfO₂, less this stack's. The learned potential is poor for open 4f shells, so it melted Y in place of Tb, and only the DFT relaxation tells the two apart. There Tb is trivalent, with its 4f electrons held in the core, so their levels are left out of the gap.", "check_against_measurements": "This method missed its check: for six elements, differences between mean shifts were 0.32 V off, where 0.25 was allowed and predicting no change gives 0.44. That supports a large change's direction, and not its size. The other quantities are unchecked. No measured shift was compared for Ca. No measured shift was compared for Tb.", "limits": "There is no silicon channel, gate metal or fixed charge, and the layer was put at the interface by hand. The potentials have no explicit long-range electrostatics. PET-MAD's energies favour large dipoles more than r²SCAN's do, so it probably exaggerates differences between layers. The slab's free faces can set its gap. The melt's height is fixed by an assumed volume for each oxide, which the added thickness mostly repeats.", "note": "This is one small glass. Its step scatters from glass to glass by 0.6 to 1.2 V, depending on the layer, so only the mean of many is a prediction. A state's shares are as our DFT code divides it among the atoms, and another division would give other shares.", "caution": "Some of these results are doubtful; see the notes after them.", "zero_of_the_shifts": "The blank only adds HfO₂ to HfO₂, which should shift nothing, yet its vacuum step lies 0.26 ± 0.05 V from that of the stack with no layer, for an unknown cause. So the zero of these shifts is unsure by about that much, and those from the blank were mostly more negative than the measured ones.", "threshold_shift_of_all_cells_V": {"mean": -0.544, "standard_error": 0.074, "cells": 127, "mean_from_the_stack_with_no_layer": -0.282}, "r2SCAN": {"vacuum_step_hafnia_less_silica_eV": -0.792, "slab_gap_eV": 4.236, "highest_filled_state_shares": {"O": 0.95, "Si": 0.0, "Hf": 0.05, "Tb": 0.0, "Ca": 0.0}, "lowest_empty_state_shares": {"O": 0.53, "Si": 0.01, "Hf": 0.39, "Tb": 0.03, "Ca": 0.04}, "threshold_shift_V": -0.883, "largest_force_left_eV_per_angstrom": 0.041, "dopants": {"Ca": {"effective_coordination_number": 4.42, "oxygen_bond_angstrom": 2.307, "share_of_its_oxygens_on_Si": 0.12, "share_of_its_oxygens_on_Hf": 0.75}, "Tb": {"effective_coordination_number": 5.31, "oxygen_bond_angstrom": 2.269, "share_of_its_oxygens_on_Si": 0.3, "share_of_its_oxygens_on_Hf": 0.7}}, "Si_O_Si_bridges": 45, "oxygens_on_one_Si": 6, "O_O_bonds": 0}, "structure_from_the_learned_potentials": {"cell_angstrom": [10.5, 10.5, 29.0], "elements": "O O O Si O O O Si Si Si O O O O Si O O O O O O O O O O Si Si O O O Si Si O Si O O Si O O O Si Si Si O Si O O Si O O O O O O O O Si O Si O O Si Si O Si O Si Si O Si O O O Hf O O Hf O O Hf O O O Hf O O Hf Hf Hf O O Hf Hf O O O Hf Hf O O O O O O O Hf O Hf Hf Hf O O O O O O O Hf O O Hf O O Hf O Hf O O O Hf Hf O Hf O O O O O O O O Hf Hf O O Tb Tb O O O Tb O O Tb Tb O Tb O O Ca Ca O O", "tags": "1001110110101101100000101001101011100010000010100111001000101100001101112212211111121222211122112122221221111212122211112211211111112121122221211111111111111111111", "positions_angstrom": [[6.491, 0.895, 11.437], [8.244, 7.063, 5.054], [1.873, 1.411, 6.873], [3.239, 4.133, 11.951], [9.391, 7.303, 13.091], [2.297, 6.698, 10.127], [1.326, 9.439, 7.142], [7.082, 6.452, 10.633], [9.682, 2.645, 9.48], [7.905, 9.722, 8.35], [4.718, 4.117, 12.686], [9.821, 8.393, 6.332], [8.464, 7.336, 10.709], [2.188, 2.938, 12.393], [4.308, 3.884, 6.263], [10.244, 2.038, 13.309], [5.884, 3.017, 9.892], [9.495, 9.501, 8.679], [7.973, 9.884, 5.139], [5.726, 4.216, 5.539], [7.394, 2.097, 5.406], [3.8, 10.243, 7.368], [7.541, 3.085, 12.071], [7.485, 3.846, 7.456], [7.241, 5.698, 9.228], [7.238, 3.66, 5.843], [0.405, 1.994, 6.623], [0.269, 2.427, 10.655], [6.443, 5.003, 14.504], [1.698, 5.361, 7.609], [4.902, 7.857, 11.912], [2.68, 9.256, 7.99], [3.503, 3.997, 10.346], [2.102, 8.223, 10.727], [8.293, 1.899, 9.849], [7.784, 0.582, 7.469], [1.443, 4.853, 6.079], [3.001, 4.612, 5.568], [2.633, 5.521, 12.408], [8.394, 4.509, 5.064], [8.338, 4.94, 8.314], [3.43, 1.327, 7.263], [1.965, 6.646, 8.548], [0.536, 7.417, 8.606], [7.042, 9.909, 11.295], [4.382, 4.26, 7.866], [9.386, 4.242, 9.325], [0.031, 8.687, 7.735], [7.431, 8.528, 7.311], [2.287, 9.407, 9.606], [3.365, 8.385, 11.751], [5.971, 9.054, 12.183], [0.649, 3.451, 5.986], [0.347, 5.81, 5.276], [7.037, 9.601, 9.692], [4.195, 2.248, 6.176], [9.213, 5.822, 5.591], [9.158, 5.789, 7.218], [5.696, 5.344, 13.125], [9.852, 1.128, 5.742], [8.584, 9.61, 11.862], [0.541, 2.909, 12.204], [8.248, 0.815, 5.915], [3.086, 7.684, 7.93], [8.273, 8.459, 5.896], [10.147, 2.132, 8.018], [9.404, 8.19, 11.738], [4.435, 3.313, 9.22], [3.798, 1.894, 8.735], [7.028, 2.294, 10.811], [0.582, 8.242, 11.457], [6.975, 5.603, 12.047], [9.247, 1.139, 21.67], [5.324, 9.976, 22.371], [5.24, 8.031, 18.011], [4.05, 2.833, 23.568], [5.523, 6.296, 22.058], [0.215, 2.081, 16.343], [9.55, 8.069, 21.117], [1.467, 4.568, 19.616], [9.398, 3.88, 18.141], [0.092, 9.976, 19.694], [2.034, 1.362, 17.924], [2.943, 7.859, 23.315], [8.167, 6.744, 18.52], [1.155, 4.509, 21.875], [5.417, 2.763, 22.028], [7.877, 1.096, 23.206], [0.486, 6.506, 21.858], [10.118, 9.302, 14.779], [5.433, 2.428, 19.843], [9.195, 7.568, 15.183], [2.703, 4.512, 23.178], [3.504, 9.814, 23.763], [8.897, 3.902, 21.327], [7.354, 6.805, 21.057], [0.085, 2.707, 22.135], [6.864, 0.613, 19.574], [6.122, 8.245, 22.86], [6.972, 6.084, 23.555], [3.909, 4.416, 21.532], [6.438, 4.482, 21.651], [6.699, 4.382, 18.397], [8.837, 9.618, 23.168], [1.249, 8.454, 22.405], [8.484, 4.894, 19.516], [0.599, 2.761, 20.114], [6.671, 7.807, 19.389], [4.841, 4.503, 19.251], [8.098, 7.718, 22.73], [2.232, 0.165, 15.39], [9.246, 2.766, 23.688], [6.112, 9.391, 20.511], [1.572, 2.842, 23.74], [1.674, 6.268, 23.619], [1.227, 0.85, 22.2], [5.096, 6.42, 19.946], [9.682, 8.481, 18.588], [8.493, 3.212, 15.539], [4.337, 5.357, 17.502], [10.334, 9.946, 21.606], [3.977, 7.886, 21.656], [7.362, 7.774, 15.695], [2.373, 2.027, 16.076], [6.261, 0.153, 23.946], [10.286, 4.066, 16.34], [7.897, 9.374, 18.69], [7.337, 0.681, 15.644], [3.129, 3.43, 19.161], [3.49, 7.986, 19.295], [3.81, 1.351, 18.818], [1.696, 7.373, 14.975], [8.009, 4.41, 23.053], [2.19, 6.482, 20.122], [6.54, 1.035, 21.641], [10.235, 5.763, 20.045], [5.613, 0.516, 18.092], [6.771, 2.849, 23.536], [9.402, 6.142, 23.066], [3.927, 1.037, 21.692], [4.128, 6.124, 23.577], [1.278, 9.06, 16.11], [2.802, 1.233, 23.339], [1.78, 3.977, 15.459], [1.121, 4.999, 17.716], [9.388, 0.904, 14.961], [10.362, 1.408, 18.517], [10.219, 7.524, 16.913], [4.243, 2.201, 16.829], [9.784, 5.556, 14.989], [0.913, 6.177, 13.29], [5.595, 7.148, 10.6], [3.418, 9.938, 19.43], [2.547, 5.938, 16.464], [6.785, 2.344, 16.831], [4.963, 6.813, 13.165], [8.456, 4.195, 13.538], [10.425, 4.415, 12.418], [2.393, 7.996, 17.572], [6.108, 9.504, 16.381], [6.378, 5.966, 16.636], [8.121, 1.624, 18.501], [10.316, 9.979, 17.282]]}, "structure_after_r2SCAN": {"cell_angstrom": [10.5, 10.5, 29.0], "elements": "O O O Si O O O Si Si Si O O O O Si O O O O O O O O O O Si Si O O O Si Si O Si O O Si O O O Si Si Si O Si O O Si O O O O O O O O Si O Si O O Si Si O Si O Si Si O Si O O O Hf O O Hf O O Hf O O O Hf O O Hf Hf Hf O O Hf Hf O O O Hf Hf O O O O O O O Hf O Hf Hf Hf O O O O O O O Hf O O Hf O O Hf O Hf O O O Hf Hf O Hf O O O O O O O O Hf Hf O O Tb Tb O O O Tb O O Tb Tb O Tb O O Ca Ca O O", "tags": "1001110110101101100000101001101011100010000010100111001000101100001101112212211111121222211122112122221221111212122211112211211111112121122221211111111111111111111", "positions_angstrom": [[6.555, 0.988, 11.479], [8.244, 7.063, 5.054], [1.873, 1.411, 6.873], [3.416, 4.236, 11.955], [9.471, 7.459, 13.008], [2.314, 6.74, 10.124], [1.326, 9.439, 7.142], [7.149, 6.53, 10.609], [9.75, 2.679, 9.487], [7.905, 9.722, 8.35], [4.891, 4.203, 12.707], [9.821, 8.393, 6.332], [8.524, 7.426, 10.624], [2.335, 3.063, 12.382], [4.308, 3.884, 6.263], [10.323, 2.364, 13.246], [5.968, 2.993, 9.829], [9.495, 9.501, 8.679], [7.973, 9.884, 5.139], [5.726, 4.216, 5.539], [7.394, 2.097, 5.406], [3.8, 10.243, 7.368], [7.623, 3.252, 12.022], [7.485, 3.846, 7.456], [7.264, 5.728, 9.227], [7.238, 3.66, 5.843], [0.405, 1.994, 6.623], [0.412, 2.545, 10.604], [6.646, 5.119, 14.521], [1.698, 5.361, 7.609], [4.98, 7.909, 11.924], [2.68, 9.256, 7.99], [3.649, 4.04, 10.356], [2.18, 8.281, 10.702], [8.394, 1.906, 9.906], [7.784, 0.582, 7.469], [1.443, 4.853, 6.079], [3.001, 4.612, 5.568], [2.86, 5.649, 12.365], [8.394, 4.509, 5.064], [8.338, 4.94, 8.314], [3.43, 1.327, 7.263], [1.965, 6.646, 8.548], [0.536, 7.417, 8.606], [7.083, 10.002, 11.276], [4.382, 4.26, 7.866], [9.402, 4.261, 9.313], [0.031, 8.687, 7.735], [7.431, 8.528, 7.311], [2.346, 9.46, 9.595], [3.433, 8.416, 11.742], [6.027, 9.131, 12.17], [0.649, 3.451, 5.986], [0.347, 5.81, 5.276], [7.014, 9.67, 9.678], [4.195, 2.248, 6.176], [9.213, 5.822, 5.591], [9.158, 5.789, 7.218], [5.869, 5.431, 13.149], [9.852, 1.128, 5.742], [8.644, 9.712, 11.759], [0.702, 3.115, 12.122], [8.248, 0.815, 5.915], [3.086, 7.684, 7.93], [8.273, 8.459, 5.896], [10.147, 2.132, 8.018], [9.463, 8.301, 11.644], [4.498, 3.298, 9.21], [3.798, 1.894, 8.735], [7.115, 2.369, 10.826], [0.654, 8.339, 11.392], [7.107, 5.737, 12.049], [9.725, 1.67, 21.461], [5.801, 10.506, 22.162], [5.67, 8.529, 17.792], [4.528, 3.364, 23.359], [6.0, 6.827, 21.849], [0.623, 2.532, 16.221], [10.019, 8.603, 20.919], [1.875, 5.074, 19.392], [9.865, 4.388, 18.052], [0.599, 10.451, 19.478], [2.44, 1.832, 17.761], [3.421, 8.389, 23.106], [8.587, 7.277, 18.298], [1.633, 5.04, 21.666], [5.894, 3.294, 21.819], [8.355, 1.627, 22.997], [0.963, 7.036, 21.649], [10.42, 9.619, 14.55], [5.876, 2.938, 19.63], [9.48, 7.947, 15.052], [3.181, 5.043, 22.968], [3.982, 10.344, 23.554], [9.376, 4.44, 21.123], [7.826, 7.342, 20.831], [0.562, 3.238, 21.926], [7.288, 1.148, 19.349], [6.6, 8.775, 22.651], [7.449, 6.614, 23.346], [4.387, 4.947, 21.323], [6.915, 5.012, 21.442], [7.123, 4.911, 18.25], [9.315, 10.148, 22.959], [1.726, 8.984, 22.196], [8.899, 5.456, 19.352], [1.069, 3.268, 19.926], [7.105, 8.357, 19.18], [5.261, 5.007, 19.118], [8.576, 8.248, 22.52], [2.565, 0.564, 15.204], [9.724, 3.297, 23.478], [6.516, 9.933, 20.281], [2.05, 3.373, 23.531], [2.151, 6.798, 23.41], [1.705, 1.381, 21.99], [5.567, 6.948, 19.741], [10.127, 8.962, 18.414], [8.88, 3.596, 15.48], [4.742, 5.849, 17.368], [10.812, 10.477, 21.397], [4.454, 8.417, 21.447], [7.657, 8.247, 15.533], [2.727, 2.422, 15.888], [6.738, 0.684, 23.737], [10.677, 4.496, 16.215], [8.387, 9.908, 18.595], [7.604, 1.112, 15.445], [3.552, 3.933, 18.977], [3.922, 8.46, 19.047], [4.211, 1.833, 18.644], [2.046, 7.755, 14.728], [8.487, 4.94, 22.844], [2.655, 6.975, 19.914], [7.018, 1.565, 21.432], [10.676, 6.323, 19.83], [6.008, 1.012, 17.89], [7.248, 3.379, 23.327], [9.879, 6.673, 22.856], [4.404, 1.567, 21.483], [4.606, 6.655, 23.368], [1.635, 9.411, 15.866], [3.28, 1.763, 23.13], [2.131, 4.398, 15.239], [1.559, 5.49, 17.487], [9.718, 1.209, 15.038], [10.76, 1.893, 18.381], [10.616, 7.982, 16.723], [4.6, 2.636, 16.604], [10.087, 5.924, 14.879], [1.129, 6.447, 13.172], [5.648, 7.196, 10.605], [3.829, 10.406, 19.208], [3.001, 6.325, 16.182], [7.054, 2.839, 16.592], [5.103, 6.896, 13.207], [8.729, 4.381, 13.43], [10.651, 4.655, 12.249], [2.822, 8.445, 17.308], [6.319, 9.99, 16.116], [6.743, 6.434, 16.523], [8.512, 2.116, 18.204], [10.681, 10.455, 17.026]]}, "notes_on_the_results": {"known_limit": "Where our DFT code holds a lanthanide's 4f shell in the core, it uses pslibrary's PAW files with an added f projector. That projector was set by agreement with VASP, so a repeat in VASP isn't wholly independent. "}, "run_times": ["melt and quench of 2 cells with the learned potential PET-MAD, 64 runs (163 atoms): 2,043 to 5,479 s each on 4 vCPUs (AMD EPYC, Intel Xeon).", "r²SCAN relaxation in our DFT code, 127 runs (163 atoms): 131 to 1,026 s each on 16 vCPUs (AMD EPYC, Intel Xeon).", "HSE06 single point in our DFT code, 4 runs (163 atoms): 568 to 912 s each on 16 vCPUs (AMD EPYC, Intel Xeon)."]}